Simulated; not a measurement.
{"formula": "Ti3CSbN", "space_group": "P-3m1", "property": "plasma frequency and Fermi velocity", "method": {"name": "r²SCAN", "program": "The DFT code and BoltzTraP2 26.3.1", "known_error": "In our tests on 28 metals, its plasma frequencies missed the measured ones by 13% in the median and were mostly too high, most of all in the magnets Fe and FeSn, at 1.7 and 2.6 times the measured."}, "notes": ["BoltzTraP2 interpolated the bands from 1117 irreducible k-points. The sums over the Fermi surface are at 300 K, without spin–orbit coupling. The plasma frequency is Drude's, unscreened. All electrons are taken to have one mean free path λ, which isn't calculated. Correlations that make electrons heavier are left out."], "values": {"plasma_frequency_eV": 4.82, "rms_fermi_velocity_1e5_m_per_s": 4.61, "resistivity_times_mean_free_path_1e-16_ohm_m2": 10.4, "lowest_plasma_frequency_eV": 3.46, "highest_plasma_frequency_eV": 5.37, "resistivity_times_mean_free_path_along_best_axis_1e-16_ohm_m2": 8.4, "resistivity_times_mean_free_path_along_worst_axis_1e-16_ohm_m2": 19.7}, "structure": {"cell": {"a": 3.168, "c": 17.949}, "sites": [["Ti", "1a", 0, 0, 0], ["Ti", "1b", 0, 0, 0.5], ["Ti", "2d", "1/3", "2/3", 0.1227], ["Ti", "2d", "1/3", "2/3", 0.3714], ["C", "2d", "1/3", "2/3", 0.571], ["Sb", "2c", 0, 0, 0.2461], ["N", "2d", "1/3", "2/3", 0.9324]], "relaxed_in": "r²SCAN", "starting_structure": "a calculated one from the Open Quantum Materials Database"}, "ground_state": {"method": "r²SCAN", "program": "dft", "energy_above_hull_meV_per_atom": 93, "magnetic_order": "none"}, "notes_on_the_results": {"notes": ["The plasma frequency is 5.37 eV in the ab plane and 3.46 along c, with a root mean square of 4.82. On their own k-mesh, these sums have 0.54 states per eV and atom at the Fermi level.", "The resistivity times λ is 8.40 × 10⁻¹⁶ Ω m² in the ab plane and 19.7 along c, with a harmonic mean of 10.4."]}, "run_times": {"this_property": ["r²SCAN single point with band energies (12 atoms, 288 k-points, bands at 54 k-points): 15 s on 4 vCPUs (AMD EPYC).", "r²SCAN single point with band energies, 6 runs (12 atoms, 288 k-points): from 8 s (bands at 181 k-points) to 26 s (bands at 1,117 k-points) on 16 vCPUs (AMD EPYC), summing to 97 s.", "BoltzTraP2, band interpolation and Boltzmann transport, 4 runs (12 atoms, 9 bands): from 7 s (54 irreducible k-points) to 12 s (1,117 irreducible k-points) on 4 vCPUs (Intel Xeon), summing to 33 s.", "Together these used 29 vCPU-minutes."]}}